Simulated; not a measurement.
{"material": "amorphous SiO₂/largely crystalline HfO₂ with an oxide layer of Bi, at 10.9×10¹⁴ cations/cm²", "family": "thinner and thicker dipole layers between amorphous silica and largely crystalline hafnia", "design": {"dopant": "Bi", "codopant": null, "share": 50, "cations": 12}, "added_cations_1e14_per_cm2": {"Bi": 10.88}, "method": "Learned potentials made this structure. NEP89 quenched the two films, and PET-MAD relaxed them, and then, with every mass set to 25 u, melted the middle of the stack at 5000 K, held it at 3200 K for 4.5 ps, cooled it to 1400 K in 9 ps and then to 100 K, and relaxed it. r²SCAN at 500 eV (PAW, Γ point, dipole correction) then relaxed it for up to 12 steps, towards 0.12 eV/Å. Atoms tagged 0 stayed where the potentials put them, and those tagged 2 moved as one body. The undoped stacks' and crystalline oxides' values were calculated beforehand in the DFT code, with the same PAW files. A threshold shift is the vacuum step of a blank, which is the same stack with a layer of HfO₂, less this stack's. The blank's layer has as many cations as this one. What HSE06 adds to the blank is taken from a blank with eight. No cell was tested for whether bonds still join the silica to the hafnia.", "check_against_measurements": "At this dose the method failed its check. With La, Al and Y, mean shifts from the blank were 0.37 V off, where predicting no shift gives 0.29, though the three came out in the measured order. From the stack with no layer, which wasn't the check's zero, they were 0.20 V off. The measured values were interpolated or scaled from other doses, and the other elements and quantities are unchecked at this one. No measured shift was compared for Bi.", "limits": "There is no silicon channel, gate metal or fixed charge, and the layer was put at the interface by hand. The potentials have no explicit long-range electrostatics. PET-MAD's energies favour large dipoles more than r²SCAN's do, so it probably exaggerates differences between layers. The slab's free faces can set its gap. The melt's height is fixed by an assumed volume for each oxide, which the added thickness mostly repeats.", "note": "This is one small glass. Its step scatters from glass to glass by 0.6 to 1.2 V, depending on the layer, so only the mean of many is a prediction. A state's shares are as the DFT code divides it among the atoms, and another division would give other shares.", "zero_of_the_shifts": "The blank only adds HfO₂ to HfO₂, which should shift nothing, yet its vacuum step lies 0.41 ± 0.05 V from that of the stack with no layer, for an unknown cause. So the zero of these shifts is unsure by about that much, and those from the blank were mostly more negative than the measured ones.", "threshold_shift_of_all_cells_V": {"mean": -0.987, "standard_error": 0.062, "cells": 127, "mean_from_the_stack_with_no_layer": -0.577}, "r2SCAN": {"vacuum_step_hafnia_less_silica_eV": 1.37, "slab_gap_eV": 0.779, "highest_filled_state_shares": {"O": 0.78, "Si": 0.0, "Hf": 0.04, "Bi": 0.18}, "lowest_empty_state_shares": {"O": 0.4, "Si": 0.03, "Hf": 0.0, "Bi": 0.58}, "threshold_shift_V": -2.382, "largest_force_left_eV_per_angstrom": 0.412, "dopants": {"Bi": {"effective_coordination_number": 3.91, "oxygen_bond_angstrom": 2.218, "share_of_its_oxygens_on_Si": 0.36, "share_of_its_oxygens_on_Hf": 0.64}}, "Si_O_Si_bridges": 40, "oxygens_on_one_Si": 17, "O_O_bonds": 0}, "structure_from_the_learned_potentials": {"cell_angstrom": [10.5, 10.5, 31.0], "elements": "O O Si O O O O O O Si Si O Si Si Si O O O Si O O O Si O O O Si Si O O Si O O O Si O Si O O Si O O O O O Si O Si O Si Si O O Si Si Si O O O O O Si O O O O Si Si O O O O Hf O O Hf Hf O O Hf O O O Hf O O O O O O O O O Hf O O O Hf Hf O O Hf O Hf O O Hf O Hf O Hf O O O Hf O Hf Hf O O O O O Hf Hf O Hf Hf Hf Hf O O O O O O Hf O O O O Hf O O O O O O Bi Bi Bi O O O O Bi Bi Bi O O O O O Bi Bi Bi O O Bi Bi O O O Bi", "tags": "011110111000001011111011111000010110111000100010011000110110111011010101211221211111222112112222112221111222212121111222221121121111112211222222111111111111111111111111111111", "positions_angstrom": [[4.499, 5.243, 8.028], [2.002, 2.294, 9.558], [4.502, 1.937, 12.993], [4.889, 8.834, 12.025], [4.841, 7.371, 9.803], [5.368, 9.921, 7.858], [2.569, 3.658, 15.918], [1.064, 3.069, 11.828], [7.016, 3.534, 17.194], [0.792, 3.009, 8.679], [7.914, 2.068, 6.404], [8.447, 5.785, 8.538], [2.76, 0.124, 5.664], [0.438, 2.083, 5.894], [7.817, 5.835, 10.113], [2.792, 8.955, 5.25], [0.813, 5.475, 11.314], [4.597, 8.964, 14.648], [1.131, 4.473, 16.13], [7.937, 7.369, 10.683], [9.892, 1.01, 13.384], [0.823, 3.657, 5.509], [3.987, 8.377, 10.777], [5.994, 1.202, 9.835], [5.353, 6.638, 13.362], [7.907, 2.017, 11.556], [1.872, 1.88, 11.136], [3.788, 9.513, 8.051], [1.086, 4.467, 7.96], [6.609, 2.054, 5.399], [2.963, 7.455, 6.081], [9.33, 9.108, 9.393], [4.731, 3.863, 5.774], [3.313, 5.339, 10.25], [4.749, 5.776, 9.554], [4.02, 1.155, 5.245], [1.979, 6.286, 10.557], [0.124, 3.168, 16.331], [2.65, 7.574, 11.32], [8.201, 5.135, 7.08], [9.337, 1.757, 5.651], [6.716, 5.608, 6.512], [8.812, 4.982, 10.986], [8.079, 3.522, 7.108], [2.84, 0.066, 7.283], [6.01, 0.874, 8.274], [6.265, 5.296, 10.014], [5.057, 2.26, 5.932], [9.622, 5.495, 6.31], [10.291, 4.095, 11.29], [6.781, 0.927, 11.23], [3.342, 8.028, 7.558], [1.396, 0.926, 5.204], [5.08, 5.308, 6.499], [0.147, 10.323, 12.584], [8.562, 8.868, 10.833], [7.493, 1.018, 7.595], [1.084, 0.452, 11.392], [4.965, 3.475, 13.155], [1.676, 6.366, 6.098], [1.228, 6.972, 9.249], [0.831, 9.513, 15.369], [10.147, 3.351, 9.758], [4.261, 6.503, 5.701], [3.534, 9.531, 9.681], [7.385, 9.932, 11.032], [0.707, 5.04, 6.448], [5.499, 8.256, 13.487], [0.707, 1.94, 7.476], [3.292, 1.755, 11.919], [5.08, 1.998, 7.544], [5.738, 1.004, 12.489], [9.028, 4.72, 24.257], [5.419, 7.19, 21.978], [7.075, 8.556, 13.833], [3.776, 2.133, 25.363], [7.276, 2.134, 25.365], [7.183, 1.287, 19.482], [5.525, 6.082, 25.738], [4.818, 10.458, 15.955], [1.874, 2.012, 20.987], [10.333, 6.893, 20.478], [9.244, 4.57, 22.102], [5.278, 0.445, 19.267], [0.272, 8.856, 23.981], [9.029, 3.277, 25.787], [3.776, 8.855, 23.978], [4.324, 7.309, 19.761], [6.711, 0.095, 15.757], [3.78, 6.134, 23.779], [1.312, 8.13, 16.024], [5.333, 4.908, 15.804], [7.27, 8.854, 23.98], [9.021, 9.968, 24.264], [7.274, 6.135, 23.779], [9.022, 0.834, 25.737], [10.349, 3.925, 19.819], [0.471, 8.359, 21.732], [5.524, 9.972, 24.268], [7.281, 3.605, 23.971], [2.025, 3.275, 25.781], [0.185, 3.118, 21.672], [7.232, 4.245, 20.277], [3.627, 3.2, 21.675], [5.349, 4.297, 22.146], [0.277, 6.136, 23.778], [5.529, 4.722, 24.256], [5.525, 0.837, 25.744], [0.273, 7.379, 25.368], [8.787, 5.543, 18.112], [3.775, 7.38, 25.367], [6.557, 7.425, 16.448], [9.02, 8.523, 25.792], [3.647, 9.988, 20.094], [6.157, 7.889, 18.399], [5.529, 9.76, 22.222], [7.013, 8.407, 21.793], [0.275, 2.132, 25.361], [2.024, 6.08, 25.734], [3.779, 3.604, 23.969], [2.025, 0.833, 25.734], [0.272, 0.885, 23.778], [3.978, 1.385, 14.475], [7.346, 5.513, 16.548], [7.271, 7.379, 25.368], [9.651, 3.897, 12.87], [8.97, 5.466, 20.234], [2.024, 9.967, 24.262], [7.854, 8.93, 15.703], [5.668, 5.644, 20.595], [2.28, 7.234, 21.51], [4.77, 1.976, 20.525], [1.954, 4.268, 22.152], [9.728, 9.678, 15.633], [3.782, 0.885, 23.78], [2.024, 8.523, 25.79], [3.831, 8.645, 21.589], [3.822, 4.597, 20.158], [7.272, 0.885, 23.781], [0.277, 3.605, 23.967], [5.522, 8.526, 25.796], [2.028, 4.719, 24.256], [9.025, 6.082, 25.736], [5.527, 3.279, 25.782], [9.694, 9.126, 11.973], [4.673, 1.4, 17.55], [6.421, 9.258, 19.978], [4.988, 9.378, 17.708], [2.441, 6.171, 19.723], [1.734, 1.947, 14.756], [7.166, 2.416, 21.467], [1.142, 5.5, 17.368], [10.118, 1.034, 18.49], [7.413, 6.909, 20.383], [8.023, 8.887, 17.871], [9.508, 5.944, 13.857], [9.206, 2.959, 18.046], [8.305, 2.454, 13.585], [0.78, 5.23, 14.748], [0.595, 9.506, 20.071], [8.995, 9.038, 22.087], [2.068, 9.577, 22.239], [9.246, 1.784, 21.365], [10.38, 7.951, 8.13], [4.1, 5.176, 14.14], [10.385, 7.289, 17.441], [1.76, 0.25, 16.01], [9.013, 6.987, 15.837], [4.968, 3.697, 17.577], [8.81, 10.225, 19.548], [5.933, 5.81, 18.429], [8.136, 4.745, 14.866], [1.09, 9.63, 13.731], [1.791, 0.603, 19.371]]}, "structure_after_r2SCAN": {"cell_angstrom": [10.5, 10.5, 31.0], "elements": "O O Si O O O O O O Si Si O Si Si Si O O O Si O O O Si O O O Si Si O O Si O O O Si O Si O O Si O O O O O Si O Si O Si Si O O Si Si Si O O O O O Si O O O O Si Si O O O O Hf O O Hf Hf O O Hf O O O Hf O O O O O O O O O Hf O O O Hf Hf O O Hf O Hf O O Hf O Hf O Hf O O O Hf O Hf Hf O O O O O Hf Hf O Hf Hf Hf Hf O O O O O O Hf O O O O Hf O O O O O O Bi Bi Bi O O O O Bi Bi Bi O O O O O Bi Bi Bi O O Bi Bi O O O Bi", "tags": "011110111000001011111011111000010110111000100010011000110110111011010101211221211111222112112222112221111222212121111222221121121111112211222222111111111111111111111111111111", "positions_angstrom": [[4.499, 5.243, 8.028], [1.966, 2.238, 9.529], [4.343, 1.863, 12.908], [4.674, 8.894, 11.967], [4.743, 7.349, 9.807], [5.368, 9.921, 7.858], [2.253, 3.798, 15.755], [1.026, 2.962, 11.783], [6.59, 3.427, 16.915], [0.792, 3.009, 8.679], [7.914, 2.068, 6.404], [8.447, 5.785, 8.538], [2.76, 0.124, 5.664], [0.438, 2.083, 5.894], [7.729, 5.775, 10.13], [2.792, 8.955, 5.25], [0.731, 5.397, 11.245], [4.246, 8.845, 14.524], [0.761, 4.484, 15.837], [7.832, 7.299, 10.68], [9.969, 1.022, 13.379], [0.823, 3.657, 5.509], [3.835, 8.366, 10.734], [5.975, 1.272, 9.809], [4.985, 6.568, 13.137], [7.958, 1.819, 11.551], [1.788, 1.734, 11.082], [3.788, 9.513, 8.051], [1.086, 4.467, 7.96], [6.609, 2.054, 5.399], [2.963, 7.455, 6.081], [9.154, 9.043, 9.362], [4.731, 3.863, 5.774], [3.218, 5.31, 10.2], [4.671, 5.76, 9.563], [4.02, 1.155, 5.245], [1.873, 6.241, 10.5], [-0.186, 3.08, 15.65], [2.496, 7.551, 11.234], [8.201, 5.135, 7.08], [9.337, 1.757, 5.651], [6.716, 5.608, 6.512], [8.724, 4.882, 10.934], [8.079, 3.522, 7.108], [2.84, 0.066, 7.283], [6.01, 0.874, 8.274], [6.19, 5.259, 9.98], [5.057, 2.26, 5.932], [9.622, 5.495, 6.31], [10.245, 4.004, 11.271], [6.703, 0.882, 11.215], [3.342, 8.028, 7.558], [1.396, 0.926, 5.204], [5.08, 5.308, 6.499], [0.027, 10.229, 12.545], [8.364, 8.837, 10.8], [7.493, 1.018, 7.595], [0.93, 0.333, 11.311], [4.609, 3.449, 12.883], [1.676, 6.366, 6.098], [1.121, 6.917, 9.18], [0.404, 9.445, 15.296], [10.11, 3.313, 9.717], [4.261, 6.503, 5.701], [3.452, 9.536, 9.643], [7.134, 9.839, 10.907], [0.707, 5.04, 6.448], [5.179, 8.166, 13.39], [0.707, 1.94, 7.476], [3.201, 1.479, 11.8], [5.08, 1.998, 7.544], [5.684, 1.049, 12.457], [8.078, 4.588, 23.935], [4.517, 7.002, 21.722], [6.762, 8.454, 13.664], [2.826, 2.001, 25.041], [6.326, 2.002, 25.043], [6.284, 1.204, 19.219], [4.575, 5.95, 25.416], [4.438, 10.38, 15.805], [0.982, 1.809, 20.72], [9.327, 6.718, 20.281], [8.247, 4.285, 21.783], [4.49, 0.185, 19.084], [-0.678, 8.724, 23.659], [8.079, 3.146, 25.465], [2.826, 8.724, 23.656], [3.131, 6.914, 19.698], [6.342, 0.012, 15.677], [2.83, 6.002, 23.457], [0.795, 8.161, 16.167], [4.939, 4.733, 15.489], [6.32, 8.723, 23.658], [8.07, 9.836, 23.942], [6.324, 6.004, 23.457], [8.071, 0.702, 25.415], [9.449, 3.758, 19.569], [-0.47, 8.231, 21.469], [4.574, 9.84, 23.946], [6.33, 3.474, 23.649], [1.075, 3.143, 25.459], [-0.735, 2.871, 21.429], [6.228, 4.1, 19.879], [2.74, 2.928, 21.411], [4.411, 4.143, 21.846], [-0.674, 6.004, 23.456], [4.578, 4.59, 23.934], [4.575, 0.705, 25.422], [-0.677, 7.247, 25.046], [8.001, 5.538, 17.884], [2.824, 7.248, 25.045], [6.097, 7.267, 16.135], [8.07, 8.392, 25.47], [2.791, 9.687, 19.763], [5.73, 7.701, 18.101], [4.572, 9.55, 21.879], [6.092, 8.235, 21.534], [-0.676, 2.001, 25.039], [1.074, 5.948, 25.412], [2.828, 3.472, 23.647], [1.074, 0.701, 25.412], [-0.678, 0.753, 23.456], [3.872, 1.338, 14.375], [6.852, 5.386, 16.139], [6.321, 7.248, 25.046], [9.597, 3.821, 12.811], [7.985, 5.283, 19.967], [1.074, 9.835, 23.94], [7.447, 8.846, 15.551], [4.631, 5.513, 20.289], [1.22, 7.044, 21.431], [3.952, 1.653, 20.457], [1.035, 4.152, 21.761], [9.281, 9.615, 15.345], [2.832, 0.753, 23.458], [1.074, 8.391, 25.468], [2.86, 8.344, 21.307], [2.97, 4.183, 19.795], [6.322, 0.754, 23.459], [-0.674, 3.473, 23.645], [4.571, 8.395, 25.474], [1.078, 4.587, 23.934], [8.074, 5.95, 25.414], [4.577, 3.148, 25.46], [9.441, 9.156, 11.952], [3.959, 1.178, 17.39], [5.731, 9.096, 19.704], [4.513, 9.168, 17.48], [1.282, 5.63, 19.83], [1.378, 1.928, 14.576], [6.225, 2.338, 21.135], [0.355, 5.224, 17.216], [9.323, 1.004, 18.188], [6.475, 6.729, 20.106], [7.562, 8.617, 17.666], [9.23, 5.998, 13.676], [8.777, 2.947, 17.595], [8.259, 2.41, 13.584], [0.559, 5.444, 14.544], [-0.282, 9.301, 19.719], [8.057, 8.965, 21.785], [1.129, 9.468, 21.903], [8.401, 1.522, 20.998], [10.12, 7.767, 8.166], [3.688, 5.091, 13.876], [9.771, 7.187, 17.41], [1.241, 0.26, 15.858], [8.6, 6.892, 15.602], [4.504, 3.61, 17.343], [8.042, 10.305, 19.436], [5.055, 5.735, 18.117], [7.823, 4.656, 14.532], [0.838, 9.379, 13.674], [1.029, 0.354, 19.112]]}, "run_times": ["melt and quench of 2 cells with the learned potential PET-MAD, 64 runs (174 atoms): 2,103 to 5,799 s each on 4 vCPUs (AMD EPYC, Intel Xeon).", "r²SCAN relaxation, 127 runs (174 atoms): 125 to 728 s each on 16 vCPUs (AMD EPYC, Intel Xeon).", "HSE06 single point, 4 runs (174 atoms): 515 to 901 s each on 16 vCPUs (AMD EPYC)."]}